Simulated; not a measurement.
{"formula": "Bi2Ti4O11", "space_group": "C2/m", "property": "Bader charges", "method": {"name": "r²SCAN, with Bader's analysis of the density", "program": "our DFT code", "known_error": "In our tests on over 100 crystals, our DFT code's and VASP's mean charges of an element differed by 0.01 e in the median, and by about 0.3 e at most, in perchlorates, where our DFT code's match a calculation with all the electrons."}, "notes": ["Sites are numbered by element in the order of the structure's list, and are given only where an element's atoms differ by 0.05 e or more.", "A Bader charge is not an oxidation state: in a salt it's usually smaller, and in an alloy it also counts how the atoms share the space.", "Our own script averages the atoms' charges, and gives any maximum of the density on a bond between two like atoms of a non-metal or metalloid to those atoms.", "The values leave out spin–orbit coupling."], "values": {"mean_charges_e": {"Bi": 1.98, "Ti": 2.35, "O": -1.22}, "charges_of_unlike_sites_e": {"O1": -1.18, "O2": -1.25, "O3": -1.13, "O4": -1.25, "O5": -1.23, "O6": -1.23}, "mean_basin_volumes_Å3": {"Bi": 18.8, "Ti": 6.9, "O": 12.9}}, "structure": {"cell": {"a": 14.723, "b": 3.777, "c": 10.164, "beta": 132.79}, "sites": [["Bi", "4i", 0.3898, 0, 0.1404], ["Ti", "4i", 0.1191, 0, 0.5331], ["Ti", "4i", 0.1618, 0, 0.2183], ["O", "2a", 0, 0, 0], ["O", "4i", 0.0633, 0, 0.6683], ["O", "4i", 0.1255, 0, 0.3551], ["O", "4i", 0.2094, 0, 0.0501], ["O", "4i", 0.2994, 0, 0.7601], ["O", "4i", 0.3547, 0, 0.4291]], "relaxed_in": "r²SCAN", "starting_structure": "a calculated one from the Materials Project"}, "ground_state": {"method": "r²SCAN", "program": "our DFT code", "energy_above_hull_meV_per_atom": 0, "magnetic_order": "none"}, "notes_on_the_results": {"notes": ["The remaining notes are on the crystal's structure and ground state.", "Without spin–orbit coupling, a wide gap in r²SCAN of an oxide of Bi is typically within about 10% of the measured edge of absorption."]}, "run_times": {"this_property": ["Our DFT code, r²SCAN single point with Bader charges (17 atoms, 192 k-points): 16 s on 16 vCPUs (Intel Xeon)."]}}